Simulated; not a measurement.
{"formula": "Zr3Ru2Pd", "space_group": "P4/mmm", "property": "relaxed structure and formation energy", "method": {"name": "r²SCAN", "program": "dft", "known_error": "On alloys and other crystals with few anions or none in our tests, it missed measured formation enthalpies by 0.05 eV per atom and volumes by 1.5% on average. Its competing phases and elements may have used any of our builds. Put on one zero, their energies agreed within 0.13 meV per atom in nine of ten, but about one magnetic run in fifty ended in another state."}, "notes": ["A learned potential took the relaxation's first steps, and DFT finished it. No distortion of lower symmetry was looked for, except any that an order of spins or orbitals brings, so the crystal may be unstable against one.", "The hull is built from a list of measured and predicted phases of these elements, in the same method. Most of those were relaxed by a learned potential and then loosely by DFT, which in a few left the potential's cell as it was.", "In our tests the cohesive energies of 22 transition metals missed by 0.4 eV per atom on average, and a compound carries its elements' errors in proportion.", "The states at the Fermi level are averaged over about 0.1 eV.", "A label such as Zr1 counts that element's sites, in the structure's order.", "Our list of phases has no other structure of this formula, so none was compared."], "values": {"formation_energy_eV_per_atom": -0.663, "energy_above_hull_meV_per_atom": 43, "cohesive_energy_eV_per_atom": 6.29, "band_gap_eV": 0.0, "states_at_fermi_level_per_eV_per_atom": 0.73, "unenhanced_sommerfeld_coefficient_mJ_per_K2_per_mol_of_atoms": 1.72, "density_g_per_cm3": 9.08, "volume_Å3_per_atom": 17.75, "magnetic_order": "none", "dimensions_of_bonding": 3, "is_polar": false, "nearest_neighbours_Å": {"Zr–Ru": 2.81, "Zr–Pd": 2.91}, "neighbours": {"Zr1": "8 Ru at 2.82 Å and 6 Zr (4 at 3.23 and 2 at 3.30 Å)", "Zr2": "4 Ru at 2.81 Å, 4 Pd at 2.91 Å and 6 Zr (4 at 3.23, 1 at 3.30 and 1 at 3.60 Å)", "Ru": "8 Zr (4 at 2.81 and 4 at 2.82 Å) and 5 Ru (4 at 3.23 and 1 at 3.32 Å)", "Pd": "8 Zr at 2.91 Å and 4 Pd at 3.23 Å"}, "shortest_distances_of_other_pairs_Å": {"Ru–Pd": 3.44}, "lowest_mixture_of_other_formulas": [{"formula": "ZrRu", "space_group": "Pm-3m", "share_of_atoms": 0.667, "formation_energy_eV_per_atom": -0.72, "structure_is_from": "the Materials Project"}, {"formula": "ZrPd", "space_group": "Cmcm", "share_of_atoms": 0.333, "formation_energy_eV_per_atom": -0.68, "structure_is_from": "the Materials Project"}], "energy_above_that_mixture_meV_per_atom": 43}, "structure": {"cell": {"a": 3.232, "c": 10.199}, "sites": [["Zr", "1a", 0, 0, 0], ["Zr", "2g", 0, 0, 0.3233], ["Ru", "2h", 0.5, 0.5, 0.1628], ["Pd", "1d", 0.5, 0.5, 0.5]], "relaxed_in": "r²SCAN", "before_relaxation": {"source": "a calculated one from the Alexandria database", "space_group": "P4/mmm", "cell": {"a": 3.236, "c": 10.338}, "sites": [["Zr", "1a", 0, 0, 0], ["Zr", "2g", 0, 0, 0.3223], ["Ru", "2h", 0.5, 0.5, 0.162], ["Pd", "1d", 0.5, 0.5, 0.5]]}}, "notes_on_the_results": {"notes": ["The formation energy is relative to ω-Zr (lower in r²SCAN than its usual form), hcp Ru and fcc Pd (ferromagnetic in r²SCAN, unlike the real metal; the moments lower that metal by about 10 meV per Pd atom).", "No lower state came from starting with parallel or opposed spins."]}, "run_times": {"relaxation_and_ground_state": ["The learned potential PET-MAD, first guess at the structure, which DFT may not use (6 atoms): 15 s on 4 vCPUs (AMD EPYC).", "r²SCAN single point, 11 runs: from 8 s (6 atoms, 100 k-points, spin-polarised) to 39 s (12 atoms, 144 k-points, spin-polarised, light settings) on 4 vCPUs, summing to 3.2 min.", "r²SCAN relaxation (6 atoms, 384 k-points, 6 steps): 15 s on 4 vCPUs (AMD EPYC).", "r²SCAN single point with band energies (6 atoms, 432 k-points, bands at 207 k-points): 17 s on 4 vCPUs (Intel Xeon).", "Together these used 16 vCPU-minutes."]}}